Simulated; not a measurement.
{"film": "amorphous In–Ga–Zn oxide (In:Ga:Zn = 2:1:3)", "defect": "one or two trapped holes", "method": "Plane-wave PAW DFT in our DFT code, at the one k-point (¼, ¼, ¼) and at the film's own fixed lattice. r²SCAN found the structures, with the middle of a smooth cutoff at 330 eV in the searches and then at 540 eV. HSE06, DD-PBE0 and HISS are single points at those structures, at 510 eV. DD-PBE0 has 1/ε∞ = 0.26 of exact exchange, by the film's calculated ε∞, and HISS is a double range-separated hybrid. An even number of electrons was relaxed without spin, and then tested for a lower magnetic state in r²SCAN, but not in the hybrids. \"HSE06, relaxed\" is no single point, but has each structure converged again in HSE06. At each charge DFT relaxed starting structures about the site. Where a first round of those gave a form of the wanted sort, with an even number of electrons, a learned potential proposed more. The lowest form of that sort was taken, which needn't be the lowest in the cell. Where hops were searched, it then settled, step by step, into any lower minimum that it reaches with its charge kept, either over less than 0.2 eV or, if that minimum is no hop away, by a way no higher than its lowest hop. The film wasn't annealed about it. No atom comes or goes, and charge 0 is the perfect film. At +2 two O are bonded, as a peroxide. The first starts lay within about 3.5 Å of the chosen O, and were followed wherever they relaxed to. At +1 one hole is trapped, within 4.2 Å of the chosen O, and may lie on other atoms. A single hole counts as trapped if two atoms have at least 0.45 of its spin in r²SCAN, by Hirshfeld's moments. r²SCAN tends to spread a hole, and to distort the film too little about it. It may find none where a hybrid would, and the hybrids' single points may bind one too weakly. That, or a missed form, would make the correlation energy U too low. So a hole was also relaxed in HSE06 directly, with the metals pushed back from one O near the defect, and the spin set there. It began from r²SCAN's lowest minimum, or from the form with no hole, and r²SCAN's starts may include its result. In \"HSE06, relaxed\", levels and comparisons between sites take the lower of the two forms, unless that hole went over 4.2 Å away. Where it's over 0.1 eV the lower, those comparisons leave out the other methods' values that involve this charge, as a film's means always do. They leave out those values in every method where HSE06's hole didn't stay at the defect, and r²SCAN's lies over 0.2 eV above one that spread or went elsewhere. A formation energy has the Fermi level at the same method's conduction edge and has Kumagai and Oba's correction for a charge's images. A level (q/q′) is the Fermi level at which those charges' lowest forms tie. Unless they say otherwise, levels are counted from the same method's conduction edge in the perfect cell, with its atoms at rest, so a positive one is in the band. The valence edge is that cell's highest filled level, and a level under it means that the holes would rather be in the band. Two charges' forms may lie at different places, and what is calculated from both then includes the energy of that move. A site that has no such form, as one that traps nothing, has no value. Two sites that lead to one form count once. Each quantity is over the sites that have it in all the methods shown, if there are at least four, and a method that lacks over a fifth of its sites isn't shown. Any groups are by the metals about the defect's anion, or for a level or a filling about the O that was taken out.", "film's_making": "The film is modelled by 7 cubic, periodic and stoichiometric cells of 162 atoms, with no surface and no hydrogen of their own. A learned potential cooled each from a melt, at 10 K/ps from 1,900 to 700 K, at no pressure. 3 more of this film's cells were dropped for beginning to crystallise. r²SCAN relaxed the cells to zero pressure, though a cube keeps a shear stress of about 1 GPa, and aged them: it put a vacancy (neutral, and +2) or a proton at each O, or a hydride beside each metal atom, relaxed, undid that and relaxed again, and kept any form that was over 0.04 eV lower with no O–O or metal–metal bond. A wider search can still find lower ones. A sputtered or ALD film isn't made so, and its structure may differ.", "known_errors": {"levels": "At 30 sites of ten such defects in three compositions, r²SCAN's search was repeated with up to twice the starts and other random shakes. Of their 55 forms, 51 kept their energy within 0.05 eV. The other four differed by 0.3 to 0.5 eV (20 to 35% of r²SCAN's mean gap), two each way, so a search can miss a lower form. In cells four times as large, relaxed again in r²SCAN at the lower cutoff and with no new search, 55 formation energies moved by 0.13 eV, and 39 levels by 0.12 (root mean squares; both about 9% of that gap). Those of charged added O, of two holes and of two trapped electrons moved by up to 0.5. One lone hole spread further there. At the same structures, 16 r²SCAN levels differed in VASP by 0.04 eV, and 47 formation energies by 0.08 (root mean squares; 3 and 6% of that gap). From each method's conduction edge, 27 two-electron levels of added O, and of N, F or Cl in an O's place, lay on average 0.60 eV higher in r²SCAN than in the RPA with G₀W₀'s edge, and 0.42 higher in HSE06 (20 and 14% of G₀W₀'s gap). DD-PBE0's and HISS's differed from the RPA's by 2 and 4% of it (root mean squares)."}, "lab_check": {"levels": "No energy or level of this defect in an amorphous film was compared with a measurement, so those and their trends with composition are unchecked. We found no sound measured energy of a peroxide of In, Ga or Zn. In crystals, the enthalpies of making Li₂O₂, SrO₂ and BaO₂ from their metals' oxides and O₂ were compared with measured ones, at 298 K and with r²SCAN's harmonic modes. HSE06's were too high by 0.29 eV for each added O (a root mean square; 49% of their size), which misses our bar of 0.2 eV, DD-PBE0's by 49%, HISS's by 41% and r²SCAN's by 27%. HSE06's changes between metals were off by 17% of the measured changes, within our bar of 50%. In crystalline β-Ga₂O₃ a spin resonance is put down to a hole that traps itself on one O, though that is disputed. r²SCAN's search found none there, which is a miss. HSE06's direct relaxation was added after that, and so doesn't count, but traps one, with its level 0.14 eV (3% of the gap) over the valence edge. HSE06's gap of amorphous InGaZnO₄ is 21% under measured ones, and DD-PBE0's and HISS's are 8 to 9% over."}, "density_g/cm³": 6.06, "sites": "7 in 7 cells, each an O that was chosen for having the largest share of its cell's highest filled level in r²SCAN", "of_which_are_in_a_lower_form_of_their_cell,_to_which_the_defect_led,_and_needn't_be_typical": 1, "mean_gap_eV": {"r²SCAN": 1.1, "HSE06": 2.21, "DD-PBE0": 3.0, "HISS": 3.13, "HSE06, relaxed": 2.27}, "sites_with_a_form_from_r²SCAN's_search,_by_charge": {"+2": 7, "+1": 4}, "the level (+2/0) from the conduction edge, in eV": {"sites": 7, "mean": {"r²SCAN": -1.24, "HSE06": -1.41, "DD-PBE0": -1.76, "HISS": -1.86, "HSE06, relaxed": -1.43}, "standard_deviation": {"r²SCAN": 0.14, "HSE06": 0.18, "DD-PBE0": 0.18, "HISS": 0.19, "HSE06, relaxed": 0.19}, "least": {"r²SCAN": -1.52, "HSE06": -1.73, "DD-PBE0": -2.08, "HISS": -2.2, "HSE06, relaxed": -1.77}, "most": {"r²SCAN": -1.11, "HSE06": -1.21, "DD-PBE0": -1.56, "HISS": -1.61, "HSE06, relaxed": -1.22}}, "the level (+2/+1) from the conduction edge, in eV": {"sites": 7, "mean": {"HSE06, relaxed": -1.12}, "standard_deviation": {"HSE06, relaxed": 0.29}, "least": {"HSE06, relaxed": -1.5}, "most": {"HSE06, relaxed": -0.73}}, "the level (+1/0) from the conduction edge, in eV": {"sites": 7, "mean": {"HSE06, relaxed": -1.75}, "standard_deviation": {"HSE06, relaxed": 0.15}, "least": {"HSE06, relaxed": -2.04}, "most": {"HSE06, relaxed": -1.58}}, "the level (+2/0) over the valence edge, in eV": {"sites": 7, "mean": {"r²SCAN": -0.14, "HSE06": 0.8, "DD-PBE0": 1.25, "HISS": 1.26, "HSE06, relaxed": 0.83}, "standard_deviation": {"r²SCAN": 0.14, "HSE06": 0.15, "DD-PBE0": 0.15, "HISS": 0.18, "HSE06, relaxed": 0.15}, "least": {"r²SCAN": -0.42, "HSE06": 0.53, "DD-PBE0": 0.97, "HISS": 0.96, "HSE06, relaxed": 0.56}, "most": {"r²SCAN": 0.02, "HSE06": 1.01, "DD-PBE0": 1.45, "HISS": 1.54, "HSE06, relaxed": 1.03}}, "the level (+2/+1) over the valence edge, in eV": {"sites": 7, "mean": {"HSE06, relaxed": 1.15}, "standard_deviation": {"HSE06, relaxed": 0.25}, "least": {"HSE06, relaxed": 0.83}, "most": {"HSE06, relaxed": 1.56}}, "the level (+1/0) over the valence edge, in eV": {"sites": 7, "mean": {"HSE06, relaxed": 0.52}, "standard_deviation": {"HSE06, relaxed": 0.12}, "least": {"HSE06, relaxed": 0.29}, "most": {"HSE06, relaxed": 0.69}}, "the correlation energy U, which is the second electron's level less the first's, in eV": {"sites": 7, "mean": {"HSE06, relaxed": -0.63}, "standard_deviation": {"HSE06, relaxed": 0.27}, "least": {"HSE06, relaxed": -1.05}, "most": {"HSE06, relaxed": -0.25}}, "the formation energy at charge +2, in eV": {"sites": 7, "mean": {"r²SCAN": 2.48, "HSE06": 2.82, "DD-PBE0": 3.51, "HISS": 3.73, "HSE06, relaxed": 2.86}, "standard_deviation": {"r²SCAN": 0.29, "HSE06": 0.36, "DD-PBE0": 0.37, "HISS": 0.39, "HSE06, relaxed": 0.37}, "least": {"r²SCAN": 2.22, "HSE06": 2.42, "DD-PBE0": 3.11, "HISS": 3.22, "HSE06, relaxed": 2.44}, "most": {"r²SCAN": 3.04, "HSE06": 3.47, "DD-PBE0": 4.17, "HISS": 4.4, "HSE06, relaxed": 3.53}}, "the formation energy at charge +1, in eV": {"sites": 7, "mean": {"HSE06, relaxed": 1.75}, "standard_deviation": {"HSE06, relaxed": 0.15}, "least": {"HSE06, relaxed": 1.58}, "most": {"HSE06, relaxed": 2.04}}}